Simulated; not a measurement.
{"formula": "KErMo2O8", "space_group": "Pbcn", "property": "band gap under pressure", "method": {"name": "r²SCAN, from cells of slightly less and more volume with the shape and atoms relaxed, at 0 K", "program": "our DFT code", "known_error": "In our tests of r²SCAN on nine mostly stiff crystals without moments, the gap's dE/d ln V was on average 1.0 eV from the measured one and its dE/dP 7 meV per GPa, though a soft crystal's error per GPa can be many times that; none of those tests used our PAW files with 4f in the core."}, "notes": ["With 4f held in the core, the band edges are those of the other electrons, and the real crystal may have a 4f level between them.", "The remaining notes are on the crystal's structure and ground state.", "Er is calculated as trivalent, with its 4f electrons held in the core, so their moment and levels are left out. Its PAW file is pslibrary's, regenerated with an added f projector that was set by agreement with VASP.", "The gap in r²SCAN is usually too narrow, but the 4f levels that are left out, above all Pr's and Tb's, can really lie inside a wide gap, and make the real one narrower still."], "caution": "Some of these results are doubtful; see the notes after them.", "values": {"gap_slope_with_pressure_meV_per_GPa": -0.3, "gap_slope_with_log_volume_eV": 0.01, "least_direct_gap_slope_with_log_volume_eV": 0.01, "hydrostatic_bulk_modulus_GPa": 32.7}, "structure": {"cell": {"a": 5.038, "b": 18.55, "c": 7.86}, "sites": [["K", "4c", 0, 0.2252, 0.25], ["Er", "4c", 0, 0.9963, 0.25], ["Mo", "8d", 0.0209, 0.4002, 0.5094], ["O", "8d", 0.1055, 0.3139, 0.985], ["O", "8d", 0.2343, 0.4038, 0.3312], ["O", "8d", 0.2421, 0.4076, 0.6862], ["O", "8d", 0.2477, 0.034, 0.5031]], "relaxed_in": "r²SCAN", "starting_structure": "a measured one from the Crystallography Open Database"}, "ground_state": {"method": "r²SCAN", "program": "our DFT code", "energy_above_hull_meV_per_atom": 0, "band_gap_eV": 3.91, "magnetic_order_without_4f_moments": "none"}, "notes_on_the_results": {"notes": ["With 2% less and more volume (steps of 0.02 in ln V), and the shape and atoms relaxed, the pressure changes by +0.68 and −0.62 GPa, which is a bulk modulus of 32.7 GPa. Each 1% of volume changes a by 0.11%, b by 0.74% and c by 0.15%.", "The r²SCAN gap changes by −1 meV when squeezed and by −1 meV when stretched, so dE/d ln V is 0.01 eV and dE/dP is −0.3 meV per GPa. The two sides differ, so that slope is rough.", "The gap stays direct, so the least direct gap has nearly the same slope.", "A slope of under 1 eV in the volume is within the method's error, so even its sign is unsure."]}, "run_times": {"this_property": ["Our DFT code, r²SCAN relaxation in a fixed cell, 8 runs (48 atoms, 48 k-points): from 30 s to 90 s (both of those: 3 steps) on 16 vCPUs, summing to 7.1 min.", "Our DFT code, r²SCAN single point with band energies, 3 runs (48 atoms, 18 k-points, bands at 24 k-points): 14 to 20 s each on 16 vCPUs (AMD EPYC), summing to 48 s.", "Together these used 2.1 vCPU-hours."]}}